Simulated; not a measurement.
{"step": "cyclo[C(O)CH2CHCHCHCH2CH2CH]* + O* → cyclo[C(O)CH2CHCHCHCHCH2CH]* + OH*", "face": "Cu(111)", "about": "Part of a network of reactions for the thermal atomic layer deposition of Cu on itself. The slab was cut from the crystal at rev-vdW-DF2's lattice (a = 3.608 Å), and is 6.2 Å thick, with its lowest 50% of atoms held. In rev-vdW-DF2's tests of this slab with Cl, CO and an adatom, a finer k-mesh than the energies' moved an energy of adsorption by up to 0.02 eV (1.4%), a wider cell (where the site was the same) by 0.03 eV (2.2%), and more held layers by 0.04 eV (3.0%), where the percentages are of those energies' mean size.", "method": "Plane-wave PAW DFT in our DFT code. rev-vdW-DF2 made the structures and vibrations, from starts that learned potentials proposed, and r²SCAN+rVV10, optB88-vdW and RPBE are single points on those structures. optB88-vdW is close kin to rev-vdW-DF2, so their agreement shows little, and RPBE has no dispersion, so it binds large fragments too weakly. A star marks what is adsorbed. Each fragment is alone in its cell on a clean face, where a film that grows is crowded and rough. Energies are electronic, with no zero-point energy unless they say so. The slab is Cu100, with its lowest 50 atoms held, in a cell of 1.41 nm² by 25 Å, with a dipole correction. Its k-mesh is 2×2 shifted for structures and 3×3 shifted for energies, which are extrapolated from a Gaussian smearing of 0.2 eV. Each energy had a search for lower electronic states. rev-vdW-DF2's also tested for a magnet, and the other methods have spin only where it found one. Wavenumbers are with the slab held still, so by the reduced mass the stretch of a bond to one of its atoms is too low, by up to about half where that atom is much the lighter. Reactants and products are each at their lowest found, and apart, from runs that aren't among those timed here. Atoms count as bonded within 1.22 times the sum of their covalent radii plus 0.1 Å, and hollows of different stacking aren't told apart.", "search": "The learned potential PET-MAD began 18 scans and 40 guesses with the bonds half made, and refined the lowest, which it also tried at 24 other places. Another learned potential climbed from 32 copies of the lowest tops. DFT tried 2 of the lowest paths, and a lower one may exist. Moves between sites and conformers are taken to be faster than the step. One calculator jumped between all these structures, which is the likely cause of any warning on its trajectory's energy.", "known_errors": ["Against 15 barriers of small molecules on Ru, Rh, Ir and NiAl, derived from measurements (three are those of functionals that match molecular beams, one of them RPBE), the mean absolute error was 0.41 eV (46% of the mean size) in rev-vdW-DF2, 0.50 (55%) in r²SCAN+rVV10, 0.35 (39%) in optB88-vdW and 0.16 (18%) in RPBE. On average rev-vdW-DF2 put the 7 from the gas 0.56 eV (77%) too low, the 5 splittings on the surface 0.29 eV (31%) too low and the 3 recombinations 0.28 eV (22%) too high. In rev-vdW-DF2, 29 differences between them of over 0.2 eV (0.87 on average) were 58% off, and 86% had the right sign. So rev-vdW-DF2 missed our pass mark (0.2 eV and 25%, with differences under 50% off and 85% right in sign). RPBE met it. Trends between faces are barely tested. No measured case had a halogen, a precursor or a large ligand, or was on Mo or a silicide.", "A random 162 steps were searched again on PET-MAD alone, about three times as hard and from another seed. In rev-vdW-DF2 its top was over 0.1 eV lower (about 14% of a typical barrier) in 24, and that much higher in 11. Only 10 of the lower ones were converged saddles that lead to the products, and those were at most 0.5 eV lower.", "As a test of the program alone, VASP made r²SCAN+rVV10 single points on the same structures for 1099 steps of smaller fragments without spin. Its barriers differed from our DFT code's by a mean 0.004 eV (0.6% of their mean size), and by at most 0.03."], "outcome": "The top is a saddle that was converged on DFT's forces, with a negative curvature along its mode. DFT relaxations from its two sides gave the structures before and after it. Those could stop at 0.05 eV/Å, so either may be a shelf and no true minimum.", "top_above_the_reactants_eV": {"rev-vdW-DF2": 0.52, "r²SCAN+rVV10": 0.61, "optB88-vdW": 0.55, "RPBE": 0.55, "range": "0.09 eV, 16% of their mean size (0.09 eV without RPBE)"}, "reaction_energy_eV": {"rev-vdW-DF2": -0.32, "r²SCAN+rVV10": -0.36, "optB88-vdW": -0.28, "RPBE": -0.22, "range": "0.14 eV, 47% of their mean size (0.08 eV without RPBE)", "signs": "agree"}, "rates": {"about": "By transition-state theory, at kT/h over the highest in free energy of the top and the two sides, with no tunnelling, diffusion or count of equivalent paths. Where two fragments meet, a constant is per site, and is to be multiplied by both coverages. The adsorbate's atoms vibrate harmonically on a rigid slab, with imaginary modes and those under 50 cm⁻¹ raised to that, which understates the entropy of what is loosely bound.", "°C": [200, 300, 400], "forward": {"rev-vdW-DF2_zero_point_change_to_the_top_eV": -0.15, "rev-vdW-DF2_prefactor_over_the_top_at_300_°C_per_s": "6.3e+12", "log10_rate_constant_per_s": {"rev-vdW-DF2": [8.9, 9.6, 10.1], "r²SCAN+rVV10": [7.9, 8.8, 9.4], "optB88-vdW": [8.5, 9.3, 9.9], "RPBE": [8.6, 9.3, 9.9], "range": [1.0, 0.8, 0.7], "range_without_RPBE": [1.0, 0.8, 0.7]}}, "backward": {"rev-vdW-DF2_zero_point_change_to_the_top_eV": -0.11, "rev-vdW-DF2_prefactor_over_the_top_at_300_°C_per_s": "1.6e+12", "log10_rate_constant_per_s": {"rev-vdW-DF2": [4.6, 5.9, 6.8], "r²SCAN+rVV10": [3.0, 4.6, 5.7], "optB88-vdW": [4.6, 5.9, 6.8], "RPBE": [5.2, 6.4, 7.3], "range": [2.2, 1.8, 1.6], "range_without_RPBE": [1.6, 1.3, 1.1]}}}, "in_rev-vdW-DF2": {"apart": {"cyclo[C(O)CH2CHCHCHCH2CH2CH]*": "O to 2 Cu; C to 1 Cu (×3)", "O*": "O to 3 Cu", "OH*": "O to 3 Cu", "cyclo[C(O)CH2CHCHCHCHCH2CH]*": "O to 2 Cu; C to 1 Cu (×5)"}, "along_the_path": {"before": {"eV_against_the_top_on_the_structures_mesh": -0.42, "parting_C8–H10_Å": 1.1, "forming_H10–O20_Å": 1.94, "bonded": "O to 2 Cu; C to 1 Cu (×3); O to 3 Cu"}, "top": {"eV_against_the_top_on_the_structures_mesh": 0.0, "parting_C8–H10_Å": 1.34, "forming_H10–O20_Å": 1.25, "bonded": "O to 2 Cu; C to 1 Cu (×2); O to 3 Cu"}, "after": {"eV_against_the_top_on_the_structures_mesh": -0.6, "parting_C8–H10_Å": 3.08, "forming_H10–O20_Å": 0.97, "bonded": "O to 2 Cu; C to 1 Cu (×3); O to 3 Cu"}}, "at_the_top": {"bonds_to_the_slab_Å": {"O1–Cu(s)": [2.08, 2.08], "C3–Cu(s)": [2.35], "C15–Cu(s)": [2.11], "O20–Cu(s)": [1.94, 1.96, 1.98]}, "own_bonds_Å": {"O1–C2": 1.33, "C2–C3": 1.39, "C3–C5": 1.51, "C5–C8": 1.52, "C8–H10": 1.34, "C8–C11": 1.43, "C11–C13": 1.42, "C13–C15": 1.43, "C2–C17": 1.51, "C15–C17": 1.52, "H10–O20": 1.25}, "bader_charge_e": -1.41, "bader_charges_e": {"O1": -1.11, "C2": 0.58, "C3": -0.12, "C5": 0.06, "C8": -0.12, "C11": -0.08, "C13": -0.1, "C15": -0.12, "C17": 0.04, "O20": -1.02}, "work_function_eV": {"clean": 5.04, "with_it": 4.28}, "d_band_centre_of_the_bonded_atoms_when_clean_eV": -2.45, "largest_move_of_a_slab_atom_Å": 0.15, "wavenumbers_cm-1": "1347i 70 84 114 124 172 185 213 248 285 288 312 347 352 392 476 484 497 588 618 630 710 728 752 785 827 833 863 888 920 944 974 1024 1088 1135 1167 1176 1207 1231 1242 1262 1266 1291 1315 1347 1387 1403 1417 1425 1480 1484 2861 2879 2888 2943 2949 2964 2992 3000 3002", "structure_Å": "O1 0.00 0.00 1.64; C2 1.10 -0.41 2.26; C3 1.46 -1.74 2.34; H4 0.65 -2.45 2.09; C5 2.48 -2.27 3.34; H6 2.26 -3.33 3.49; H7 2.27 -1.79 4.32; C8 3.97 -2.17 3.06; H9 4.56 -2.68 3.83; H10 4.20 -3.13 2.16; C11 4.69 -1.04 2.56; H12 5.77 -1.19 2.59; C13 4.37 0.30 2.19; H14 5.29 0.90 2.05; C15 3.19 1.10 2.22; H16 3.42 2.16 2.39; C17 1.91 0.68 2.93; H18 2.16 0.35 3.95; H19 1.25 1.56 3.01; O20 4.38 -3.94 1.23; Cu(s) 0.51 1.20 0.02; Cu(s) -0.80 -1.08 0.06; Cu(s) 1.86 -1.16 0.10; Cu(s) 3.07 1.19 0.12; Cu(s) 4.35 -5.56 0.10; Cu(s) 3.03 -3.31 -0.03; Cu(s) 5.73 -3.23 0.03"}}, "notes": ["Whatever has over nine atoms other than H is in a wider cell than the rest. Each energy is taken against its own cell's clean slab."], "run_times": ["a search for a fragment's poses with the learned potential PET-MAD (119 atoms): 835 s on 16 vCPUs (AMD EPYC).", "a search for a step's saddles with the learned potential PET-MAD (120 atoms): 723 s on 16 vCPUs (Intel Xeon).", "rev-vdW-DF2 search for a saddle and its ends in our DFT code, with the learned potential PET-MAD choosing the steps (120 atoms): 3,378 s on 16 vCPUs (Intel Xeon).", "rev-vdW-DF2 relaxation of a slab in our DFT code (100 atoms): 52 s on 16 vCPUs (AMD EPYC).", "rev-vdW-DF2 single point on a slab in our DFT code, with a search for lower electronic states, 3 runs (100 to 120 atoms): 39 to 889 s each on 16 vCPUs (AMD EPYC, Intel Xeon).", "r²SCAN+rVV10 single point on a slab in our DFT code, with a search for lower electronic states, 2 runs (100 to 120 atoms): 264 to 399 s each on 16 vCPUs (AMD EPYC).", "optB88-vdW single point on a slab in our DFT code, with a search for lower electronic states, 2 runs (100 to 120 atoms): 194 to 423 s each on 16 vCPUs (Intel Xeon).", "RPBE single point on a slab in our DFT code, with a search for lower electronic states, 2 runs (100 to 120 atoms): 118 to 132 s each on 16 vCPUs (AMD EPYC, Intel Xeon).", "searches for saddles and their ends with a learned potential, and not DFT (120 atoms): 22 s on one shared H100.", "rev-vdW-DF2 force constants of an adsorbate by finite differences in our DFT code, 4 runs (120 atoms): 944 to 1,685 s each on 16 vCPUs (AMD EPYC, Intel Xeon)."]}